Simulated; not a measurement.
{"step": "Ti(C2H5)I3* + H* → TiI3* + C2H6*", "face": "Al₃Ti(110)", "about": "Part of a network of reactions for the thermal atomic layer deposition of Al3Ti on itself. The slab was cut from the crystal at rev-vdW-DF2's lattice (a = 3.833, c = 8.610 Å), and is 8.1 Å thick, with its lowest 57% of atoms held and Al outermost. In rev-vdW-DF2 it had the lowest surface energy of 23 endings of 9 low-index faces that aren't polar, each in its smallest cell, at chemical potentials midway between those of the film's equilibria with its two neighbouring solids. In rev-vdW-DF2's tests of this slab with Cl, CO and an adatom, a finer k-mesh than the energies' moved an energy of adsorption by up to 0.03 eV (1.9%), a wider cell (where the site was the same) by 0.007 eV (0.5%), and more held layers by 0.07 eV (4.5%), where the percentages are of those energies' mean size.", "method": "Plane-wave PAW DFT in our DFT code. rev-vdW-DF2 made the structures and vibrations, from starts that learned potentials proposed, and r²SCAN+rVV10, optB88-vdW and RPBE are single points on those structures. optB88-vdW is close kin to rev-vdW-DF2, so their agreement shows little, and RPBE has no dispersion, so it binds large fragments too weakly. A star marks what is adsorbed. Each fragment is alone in its cell on a clean face, where a film that grows is crowded and rough. Energies are electronic, with no zero-point energy unless they say so. The slab is Al66Ti18, with its lowest 48 atoms held, in a cell of 1.40 nm² by 27.5 Å, with a dipole correction. Its k-mesh is 2×2 shifted for structures and 3×3 shifted for energies, which are extrapolated from a Gaussian smearing of 0.2 eV. Each energy had a search for lower electronic states. rev-vdW-DF2's also tested for a magnet, and the other methods have spin only where it found one. Wavenumbers are with the slab held still, so by the reduced mass the stretch of a bond to one of its atoms is too low, by up to about half where that atom is much the lighter. Reactants and products are each at their lowest found, and apart, from runs that aren't among those timed here. Atoms count as bonded within 1.22 times the sum of their covalent radii plus 0.1 Å, and hollows of different stacking aren't told apart.", "search": "The learned potential PET-MAD began 18 scans and 40 guesses with the bonds half made, and refined the lowest, which it also tried at 24 other places. Another learned potential climbed from 32 copies of the lowest tops. DFT tried 4 of the lowest paths, and a lower one may exist. Moves between sites and conformers are taken to be faster than the step. One calculator jumped between all these structures, which is the likely cause of any warning on its trajectory's energy.", "known_errors": ["Against 15 barriers of small molecules on Ru, Rh, Ir and NiAl, derived from measurements (three are those of functionals that match molecular beams, one of them RPBE), the mean absolute error was 0.41 eV (46% of the mean size) in rev-vdW-DF2, 0.50 (55%) in r²SCAN+rVV10, 0.35 (39%) in optB88-vdW and 0.16 (18%) in RPBE. On average rev-vdW-DF2 put the 7 from the gas 0.56 eV (77%) too low, the 5 splittings on the surface 0.29 eV (31%) too low and the 3 recombinations 0.28 eV (22%) too high. In rev-vdW-DF2, 29 differences between them of over 0.2 eV (0.87 on average) were 58% off, and 86% had the right sign. So rev-vdW-DF2 missed our pass mark (0.2 eV and 25%, with differences under 50% off and 85% right in sign). RPBE met it. Trends between faces are barely tested. No measured case had a halogen, a precursor or a large ligand, or was on Mo or a silicide.", "In all 26 whole reactions that were checked against tabulated enthalpies (of metal halides, carbonyls and RuO₄), all four methods put the way from the gaseous precursor to the film too far uphill, by a mean 1.6 to 1.9 eV a molecule (47% to 57% of the mean size). Their spread doesn't show this error, and how it's shared among the steps is unknown.", "A random 162 steps were searched again on PET-MAD alone, about three times as hard and from another seed. In rev-vdW-DF2 its top was over 0.1 eV lower (about 14% of a typical barrier) in 24, and that much higher in 11. Only 10 of the lower ones were converged saddles that lead to the products, and those were at most 0.5 eV lower.", "As a test of the program alone, VASP made r²SCAN+rVV10 single points on the same structures for 1099 steps of smaller fragments without spin. Its barriers differed from our DFT code's by a mean 0.004 eV (0.6% of their mean size), and by at most 0.03."], "outcome": "The top is a saddle that was converged on DFT's forces, with a negative curvature along its mode. DFT relaxations from its two sides gave the structures before and after it. Those could stop at 0.05 eV/Å, so either may be a shelf and no true minimum.", "top_above_the_reactants_eV": {"r²SCAN+rVV10": 1.01, "RPBE": 0.68}, "reaction_energy_eV": {"rev-vdW-DF2": -0.47, "r²SCAN+rVV10": -0.44, "optB88-vdW": -0.48, "RPBE": -1.02, "range": "0.58 eV, 96% of their mean size (0.04 eV without RPBE)", "signs": "agree"}, "rates": {"about": "By transition-state theory, at kT/h over the highest in free energy of the top and the two sides, with no tunnelling, diffusion or count of equivalent paths. Where two fragments meet, a constant is per site, and is to be multiplied by both coverages. The adsorbate's atoms vibrate harmonically on a rigid slab, with imaginary modes and those under 50 cm⁻¹ raised to that, which understates the entropy of what is loosely bound.", "°C": [200, 300, 400], "forward": {"rev-vdW-DF2_zero_point_change_to_the_top_eV": -0.01, "rev-vdW-DF2_prefactor_over_the_top_at_300_°C_per_s": "3.7e+13", "log10_rate_constant_per_s": {"rev-vdW-DF2": [3.7, 5.5, 6.7], "r²SCAN+rVV10": [2.8, 4.8, 6.1], "optB88-vdW": [3.7, 5.5, 6.8], "RPBE": [6.4, 7.7, 8.6], "range": [3.6, 2.9, 2.5], "range_without_RPBE": [0.9, 0.7, 0.7]}}, "backward": {"rev-vdW-DF2_zero_point_change_to_the_top_eV": -0.13, "rev-vdW-DF2_prefactor_over_the_top_at_300_°C_per_s": "2.4e+10", "log10_rate_constant_per_s": {"rev-vdW-DF2": [-3.1, -0.8, 0.9], "r²SCAN+rVV10": [-3.7, -1.3, 0.5], "optB88-vdW": [-3.2, -0.9, 0.8], "RPBE": [-6.3, -3.4, -1.4], "range": [3.2, 2.6, 2.3], "range_without_RPBE": [0.6, 0.5, 0.4]}}}, "in_rev-vdW-DF2": {"apart": {"Ti(C2H5)I3*": "Ti to 4 Al and 1 Ti; C to 1 Al; I to 1 Al (×3)", "H*": "H to 2 Al and 1 Ti", "TiI3*": "Ti to 4 Al and 1 Ti; I to 1 Al (×2); I to 2 Al", "C2H6*": "no bond to the slab"}, "along_the_path": {"before": {"eV_against_the_top_on_the_structures_mesh": -0.26, "parting_Ti1–C2_Å": 2.23, "forming_C2–H12_Å": 2.17, "bonded": "Ti to 3 Al and 1 Ti; I to 1 Al (×2); I to 2 Al; H to 1 Al"}, "top": {"eV_against_the_top_on_the_structures_mesh": 0.0, "parting_Ti1–C2_Å": 2.35, "forming_C2–H12_Å": 1.53, "bonded": "Ti to 3 Al and 1 Ti; I to 1 Al (×2); I to 2 Al; H to 1 Al"}, "after": {"eV_against_the_top_on_the_structures_mesh": -1.37, "parting_Ti1–C2_Å": 5.29, "forming_C2–H12_Å": 1.1, "bonded": "Ti to 4 Al and 1 Ti; I to 1 Al (×2); I to 2 Al"}}, "at_the_top": {"bonds_to_the_slab_Å": {"Ti1–Al(s)": [2.7, 3.07, 3.1], "Ti1–Ti(s)": [2.99], "I9–Al(s)": [2.73], "I10–Al(s)": [2.76, 3.0], "I11–Al(s)": [2.7], "H12–Al(s)": [1.88]}, "own_bonds_Å": {"Ti1–C2": 2.35, "C2–C5": 1.53, "Ti1–I9": 2.94, "Ti1–I10": 3.11, "Ti1–I11": 2.91, "Ti1–H12": 1.77}, "bader_charge_e": -1.4, "bader_charges_e": {"Ti1": 1.22, "C2": -0.25, "C5": 0.01, "I9": -0.66, "I10": -0.64, "I11": -0.62}, "work_function_eV": {"clean": 4.3, "with_it": 4.34}, "d_band_centre_of_the_bonded_atoms_when_clean_eV": 1.23, "largest_move_of_a_slab_atom_Å": 0.13, "wavenumbers_cm-1": "762i 17 23 33 47 63 71 79 91 96 107 113 136 151 174 192 231 237 397 577 766 930 967 996 1152 1225 1352 1395 1432 1433 1637 2905 2930 2975 2982 3019", "structure_Å": "Ti1 0.00 0.00 1.69; C2 -1.46 -1.00 3.23; H3 -2.42 -0.53 2.95; H4 -1.66 -2.08 3.34; C5 -0.92 -0.46 4.56; H6 -0.10 -1.09 4.93; H7 -1.72 -0.47 5.32; H8 -0.55 0.57 4.50; I9 1.95 1.88 2.81; I10 -1.92 2.32 2.48; I11 1.87 -1.95 2.77; H12 -0.94 -1.48 1.87; Ti(s) 0.49 0.24 -1.26; Al(s) -0.89 -1.96 0.05; Al(s) -0.82 2.40 -0.05; Al(s) 1.86 -1.88 0.07; Al(s) 1.89 2.37 0.12; Al(s) -3.59 2.38 -0.01"}}, "doubts": ["Some of these results are doubtful; see the notes after them."], "notes_on_the_results": {"doubts": ["Ti(C2H5)I3* has a moment in r²SCAN+rVV10 that differs from rev-vdW-DF2's by over 2 μB, so that energy may include the slab's own magnetism."]}, "run_times": ["a search for a fragment's poses with the learned potential PET-MAD (95 atoms): 631 s on 16 vCPUs (AMD EPYC).", "a search for a step's saddles with the learned potential PET-MAD (96 atoms): 1,925 s on 16 vCPUs (AMD EPYC).", "rev-vdW-DF2 search for a saddle and its ends in our DFT code, with the learned potential PET-MAD choosing the steps, 2 runs (96 atoms): 477 to 2,879 s each on 16 vCPUs (AMD EPYC, Intel Xeon).", "rev-vdW-DF2 relaxation of a slab in our DFT code (84 atoms): 22 s on 16 vCPUs (AMD EPYC).", "rev-vdW-DF2 single point on a slab in our DFT code, with a search for lower electronic states, 3 runs (84 to 96 atoms): 15 to 297 s each on 16 vCPUs (AMD EPYC, Intel Xeon).", "r²SCAN+rVV10 single point on a slab in our DFT code, with a search for lower electronic states, 2 runs (84 to 96 atoms): 85 to 123 s each on 16 vCPUs (AMD EPYC).", "optB88-vdW single point on a slab in our DFT code, with a search for lower electronic states, 2 runs (84 to 96 atoms): 29 to 53 s each on 16 vCPUs (AMD EPYC).", "RPBE single point on a slab in our DFT code, with a search for lower electronic states, 2 runs (84 to 96 atoms): 21 to 44 s each on 16 vCPUs (AMD EPYC).", "searches for saddles and their ends with a learned potential, and not DFT (96 atoms): 14 s on one shared H100.", "rev-vdW-DF2 force constants of an adsorbate by finite differences in our DFT code, 2 runs (96 atoms): 575 to 644 s each on 16 vCPUs (AMD EPYC, Intel Xeon)."]}